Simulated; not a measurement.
{"formula": "CsGeNbS5", "space_group": "P-1", "property": "relaxed structure and formation energy", "method": {"name": "r²SCAN+rVV10", "program": "dft"}, "notes": ["A learned potential took the relaxation's first steps, and DFT finished it. No distortion of lower symmetry was looked for, except any that an order of spins or orbitals brings, so the crystal may be unstable against one.", "The hull is built from a list of measured and predicted phases of these elements, in the same method. Most of those were relaxed by a learned potential and then loosely by DFT, which in a few left the potential's cell as it was.", "In our tests the cohesive energies of 22 transition metals missed by 0.4 eV per atom on average, and a compound carries its elements' errors in proportion.", "A label such as S1 counts that element's sites, in the structure's order.", "Our list of phases has no other structure of this formula, so none was compared.", "The gap in r²SCAN+rVV10 is typically 20 to 30% too narrow, by our tests."], "values": {"formation_energy_eV_per_atom": -1.001, "energy_above_hull_meV_per_atom": 10, "cohesive_energy_eV_per_atom": 4.37, "band_gap_eV": 1.18, "gap_is_direct": true, "least_direct_gap_eV": 1.18, "density_g_per_cm3": 3.65, "volume_Å3_per_atom": 26.12, "magnetic_order": "none", "dimensions_of_bonding": 3, "is_polar": false, "nearest_neighbours_Å": {"Ge–S": 2.19, "Nb–S": 2.29, "Cs–S": 3.51}, "neighbours": {"Cs": "10 S at 3.51 to 3.81 Å", "Ge": "4 S (2 at 2.19, 1 at 2.25 and 1 at 2.26 Å) [GeS₄ tetrahedron, angles 97 to 117°]", "Nb": "6 S at 2.29 to 2.65 Å [NbS₆ octahedron, uneven bonds, angles 78 to 105°]", "S1": "2 Nb at 2.29 and 2.65 Å (94° apart) and 2 Cs at 3.51 and 3.58 Å", "S2": "1 Ge at 2.19 Å, 1 Nb at 2.53 Å (Ge–S–Nb 105°) and 3 Cs (1 at 3.53, 1 at 3.79 and 1 at 3.81 Å)", "S3": "1 Ge at 2.19 Å, 1 Nb at 2.50 Å (Ge–S–Nb 109°) and 2 Cs at 3.71 and 3.78 Å", "S4": "2 Ge at 2.25 and 2.26 Å (83° apart) and 2 Cs at 3.56 and 3.59 Å", "S5": "2 Nb at 2.29 and 2.64 Å (93° apart) and 1 Cs at 3.58 Å"}, "shortest_distances_of_other_pairs_Å": {"Ge–Ge": 3.0, "Nb–Nb": 3.59, "Ge–Nb": 3.76}, "lowest_mixture_of_other_formulas": [{"formula": "Cs2Ge2S5", "space_group": "C2/c", "share_of_atoms": 0.482, "formation_energy_eV_per_atom": -0.951, "structure_is_from": "the Materials Project"}, {"formula": "NbS3", "space_group": "P2_1/m", "share_of_atoms": 0.286, "formation_energy_eV_per_atom": -0.973, "structure_is_from": "the Materials Project"}, {"formula": "CsNb3S6", "space_group": "P6_322", "share_of_atoms": 0.179, "formation_energy_eV_per_atom": -1.413, "structure_is_by_analogy": true}, {"formula": "GeS2", "space_group": "I-42d", "share_of_atoms": 0.054, "formation_energy_eV_per_atom": -0.399, "structure_is_from": "the Materials Project"}], "energy_above_that_mixture_meV_per_atom": 10}, "structure": {"cell": {"a": 7.098, "b": 7.196, "c": 9.173, "alpha": 69.38, "beta": 77.68, "gamma": 73.93}, "sites": [["Cs", "2i", 0.089, 0.3675, 0.319], ["Ge", "2i", 0.4795, 0.7039, 0.3752], ["Nb", "2i", 0.2642, 0.9592, 0.9939], ["S", "2i", 0.0674, 0.7727, 0.9663], ["S", "2i", 0.1949, 0.8717, 0.29], ["S", "2i", 0.2801, 0.1331, 0.7043], ["S", "2i", 0.4289, 0.6153, 0.6404], ["S", "2i", 0.4261, 0.2467, 0.9972]], "relaxed_in": "r²SCAN+rVV10", "before_relaxation": {"source": "a calculated one from the Open Quantum Materials Database", "space_group": "P-1", "cell": {"a": 7.125, "b": 7.525, "c": 9.535, "alpha": 66.85, "beta": 77.17, "gamma": 74.14}, "sites": [["Cs", "2i", 0.1058, 0.3513, 0.3113], ["Ge", "2i", 0.4775, 0.7023, 0.3719], ["Nb", "2i", 0.264, 0.9595, 0.9953], ["S", "2i", 0.0642, 0.7825, 0.9685], ["S", "2i", 0.192, 0.8662, 0.2863], ["S", "2i", 0.2853, 0.1287, 0.7092], ["S", "2i", 0.4246, 0.6086, 0.6346], ["S", "2i", 0.4265, 0.2408, 0.9869]]}}, "notes_on_the_results": {"notes": ["Through its 4 S, Ge shares an edge with 1 Ge, and corners with 2 Nb. Through its 6 S, Nb shares edges with 2 Nb, and corners with 2 Ge. That count leaves out Cs.", "The formation energy is relative to bcc Cs, diamond Ge, bcc Nb and orthorhombic S₈.", "No moments survive from a start with parallel spins.", "The band gap is direct, at Γ. The valence bands are as high at a point near k = (0, 0.11, 0.08), to within 0.01 eV. Here k is in the reciprocal axes of the conventional cell."], "on_the_method": {"known_error": "On compounds with a large volume per atom in our tests, it missed measured formation enthalpies by 0.06 eV per atom and volumes by 1.7% on average. Its competing phases and elements may have used any of our builds. Put on one zero, their energies agreed within 0.13 meV per atom in nine of ten, but about one magnetic run in fifty ended in another state."}}, "run_times": {"relaxation_and_ground_state": ["The learned potential PET-MAD, first guess at the structure, which DFT may not use (16 atoms): 13 s on 4 vCPUs (Intel Xeon).", "r²SCAN+rVV10 single point, 2 runs (16 atoms): 20 s (24 k-points, spin-polarised) and 20 s (112 k-points) on 16 vCPUs (Intel Xeon).", "r²SCAN+rVV10 relaxation (16 atoms, 24 k-points, 7 steps): 14 s on 16 vCPUs (AMD EPYC).", "r²SCAN+rVV10 single point with band energies, 3 runs (16 atoms, 24 k-points): from 5 s (bands at 15 k-points) to 11 s (bands at 104 k-points) on 16 vCPUs (AMD EPYC), summing to 24 s.", "Together these used 22 vCPU-minutes."]}}